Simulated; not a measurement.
{"formula": "AlPSe3S", "space_group": "P1", "property": "large polarons", "method": {"name": "r²SCAN+rVV10, by Fröhlich's model and Feynman's solution of it, from the band masses, the Born charges and the vibrations at Γ, with the response to a field in r²SCAN", "program": "dft", "known_error": "In our tests on six simple semiconductors and halides, the electrons' coupling lay within 20% of the value that follows from measurements in five (listed by Devreese, arXiv:cond-mat/0004497) and was half of it in CuCl (whose measured phonon we took from memory), and holes, edges of d or f bands and compounds of Pb, Bi or Po weren't tested."}, "notes": ["Spin–orbit coupling is left out. Where an edge is made of the levels of Se, other than s levels, it can change that carrier's mass severalfold, and the other values change with the mass.", "Masses are in electron masses, at the polar phonons' energy from each band edge, and α is the Fröhlich coupling. The model leaves out short-range forces, which can trap a carrier whatever its α.", "Here k is in the reciprocal vectors of the cell that is given.", "The remaining notes are on the crystal's structure and ground state.", "The gap in r²SCAN+rVV10 is typically 20 to 30% too narrow, by our tests."], "values": {"electron_frohlich_coupling": 0.785, "electron_polaron_binding_meV": 29, "electron_polaron_mass_m_e": 0.74, "hole_frohlich_coupling": 0.891, "hole_polaron_binding_meV": 33, "hole_polaron_mass_m_e": 0.94, "mean_longitudinal_polar_phonon_meV": 37}, "structure": {"cell": {"a": 5.7, "b": 5.774, "c": 6.051, "alpha": 61.62, "beta": 62.75, "gamma": 89.98}, "sites": [["Al", "1a", 0, 0, 0], ["P", "1a", 0.7588, 0.2481, 0.5092], ["Se", "1a", 0.1212, 0.1493, 0.2516], ["Se", "1a", 0.4078, 0.8826, 0.7619], ["Se", "1a", 0.6384, 0.5944, 0.2527], ["S", "1a", 0.8559, 0.345, 0.7494]], "relaxed_in": "r²SCAN+rVV10", "starting_structure": "a calculated one from the Open Quantum Materials Database"}, "ground_state": {"method": "r²SCAN+rVV10", "program": "dft", "energy_above_hull_meV_per_atom": 10, "magnetic_order": "none"}, "notes_on_the_results": {"notes": ["ε∞ is 5.80 and ε₀ is 8.05, and 1/ε∞ − 1/ε₀, as a mean over directions, is 0.0481. The longitudinal polar modes that screen most lie between 10 and 64 meV. One mean stands for them only roughly.", "Electrons, at the zone-boundary point k = (0, 0, 0.5): the conductivity mass is 0.64, and α uses ⟨√m⟩² = 0.65. Summed over the polar modes, α is 0.78, and with a mean phonon of 37 meV the length √(ħ/2mω) is 12.6 Å. The polaron is bound by 29.0 meV, and its mass is 0.74.", "Holes, at the zone-boundary point k = (0.5, 0.5, 0.5): the conductivity mass is 0.80, and α uses ⟨√m⟩² = 0.83. Summed over the polar modes, α is 0.89, and with a mean phonon of 37 meV the length √(ħ/2mω) is 11.2 Å. The polaron is bound by 32.9 meV, and its mass is 0.94. Another valley at a point near k = (−0.02, 0.63, 0.31), 0.05 eV further from the gap, is left out."]}, "run_times": {"this_property": ["r²SCAN+rVV10 finite-difference Γ-point phonons with their ground state (6 atoms, 5×5×5 k-mesh): 57 s on 16 vCPUs (AMD EPYC).", "r²SCAN DFPT permittivity and Born charges with their ground state (6 atoms, 5×5×5 k-mesh, further k-points of its own for the field's response): 12 s on 16 vCPUs (AMD EPYC).", "r²SCAN+rVV10 single point with band energies, 2 runs (6 atoms, 4×4×4 k-mesh, bands at 189 k-points): 5 to 14 s each on 16 vCPUs.", "r²SCAN+rVV10 single point with band energies, 3 runs (6 atoms, 4×4×4 k-mesh): from 13 s (bands at 59 k-points) to 25 s (bands at 52 k-points) on 4 vCPUs (Intel Xeon), summing to 61 s.", "Together these used 28 vCPU-minutes."]}}